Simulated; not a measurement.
{"formula": "EuIrSi3", "space_group": "I4mm", "property": "surface energy and work function", "of": {"face": "(1 0 1)", "terminations": ["Si, with Si at 0.59 Å and Ir at 1.52 Å beneath it as cut", "Eu, with Si at 0.92 Å beneath it as cut"]}, "method": {"name": "r²SCAN on a slab", "program": "dft", "known_error": "In our r²SCAN tests on four faces of Fe and Ni, work functions were 0.25 to 1.0 eV too low, and Fe's mean surface energy matched measurement; other magnets' are untested."}, "notes": ["The slab was started in the crystal's magnetic order, and no other was tried at the face.", "The surface stress is rough: in our test on one face of a metal, it went from 0.8 to 1.9 N/m with the mesh and the thickness.", "The moments are sizes, for each element's outermost atoms, however deep those lie. Each is within a sphere whose radius is about 0.4 of its atom's shortest bond, so a change in that bond at the face changes the value by that alone.", "The cut breaks 26.5 Eu–Si (3.11 to 3.34 Å), 8.8 Eu–Ir (3.35 Å), 4.4 Ir–Si (2.37 Å) and 4.4 Si–Si (2.59 Å) bonds per nm², for the two new faces together.", "The slab's two sides differ, so its energy and stress are their means, and any pair of numbers is in the order of the terminations.", "The slab is bare and stoichiometric. A learned potential (PET-OMat) chose its cut and starting positions, from which r²SCAN relaxed it, with its middle held. A reconstruction may have been missed, and no other thickness was tried.", "The values leave out spin–orbit coupling.", "The remaining notes are on the crystal's structure and ground state.", "r²SCAN puts Eu's filled 4f levels too high, which narrows the gap of a compound of divalent Eu or closes it, and its volume can be 5% too small. It also binds trivalent Eu too weakly, by about 0.6 eV for each Eu atom beyond its usual error, in our test against measurement.", "r²SCAN can choose the wrong magnetic order in a metal."], "values": {"mean_surface_energy_J_per_m2": 1.37, "work_function_eV": [4.85, 2.27], "mean_tensile_surface_stress_averaged_over_directions_N_per_m": 1.4, "outer_atoms_move_out_from_slab_middle_A": [{"Si": -0.11}, {"Eu": -0.17}], "moment_within_spheres_of_topmost_atoms_μB": [{"Eu": 6.66}, {"Eu": 6.77}], "their_moment_within_spheres_in_the_crystal_μB": [{"Eu": 6.66}, {"Eu": 6.66}]}, "structure": {"cell": {"a": 4.224, "c": 9.862}, "sites": [["Eu", "2a", 0, 0, 0], ["Ir", "2a", 0, 0, 0.3468], ["Si", "2a", 0, 0, 0.586], ["Si", "4b", 0, 0.5, 0.2379]], "relaxed_in": "r²SCAN", "starting_structure": "a calculated one from the Materials Project", "slab": {"atoms": 30, "thickness_A": 11.6, "surface_cell": {"a": 4.22, "b": 10.73, "gamma": 90.0}}}, "ground_state": {"method": "r²SCAN", "program": "dft", "energy_above_hull_meV_per_atom": 0, "magnetic_order": "antiferromagnetic"}, "notes_on_the_results": {"notes": ["Another cut of this face gives 1.43 J/m², as the mean of its two sides.", "The remaining notes are on the crystal's structure and ground state.", "Spin–orbit coupling takes the ground state's density of states at the Fermi level from 0.45 to 0.57 per eV per atom."]}, "run_times": {"this_property": ["The learned potential PET-OMat, first guess at the structure, which DFT may not use (10 atoms): 9 s on 4 vCPUs (Intel Xeon).", "The learned potential PET-OMat, screening and relaxations of candidate slabs, 3 runs (at most 96 atoms): from 33 s (1 face) to 2.0 min (12 faces) on 16 vCPUs, summing to 3.5 min.", "r²SCAN relaxation in a fixed cell, 5 runs (spin-polarised, cell with vacuum): from 42 s (30 atoms, 36 k-points, 5 steps) to 3.3 min (30 atoms, 36 k-points, 6 steps) on 16 vCPUs, summing to 7.4 min.", "r²SCAN single point, 7 runs (spin-polarised): from 24 s (10 atoms, 1,183 k-points) to 4.0 min (30 atoms, 78 k-points, cell with vacuum) on 16 vCPUs, summing to 14 min.", "r²SCAN single point, 2 runs (10 atoms, spin-polarised): 1.9 min (1,248 k-points) and 3.2 min (1,326 k-points) on 4 vCPUs (Intel Xeon 6975P-C).", "Together these used 7.0 vCPU-hours.", "These runs were for 5 cuts of its faces together."]}}